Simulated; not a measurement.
{"series": "A molecule parts over two of the surface's atoms (the etchant: HF; the surface: hydroxylated α-Al₂O₃(0001), with 15.3 bridging OH per nm²; the atoms to which its halves are drawn: Al and OH)", "what_changes": "the proton's relay", "about": "These values are gathered from the members' own records, and the series may have further members that aren't given here. A pair of members is compared in the methods that have both. The methods disagree on it if two put it in opposite orders, each by more than any stated margin, and it's otherwise too close to tell if one is within that margin. Signs are counted likewise. A percentage is null where the mean size is within the margin. Agreement between methods doesn't show that they're right.", "quantities": [{"quantity": "the barrier from the lowest earlier minimum on the surface to the saddle, in eV", "methods_and_checks": ["Plane-wave PAW DFT on slabs in the DFT code, with no zero-point terms. A learned potential proposed the structures, r²SCAN+rVV10 converged them, and any other method is a single point on those. This sort of step hasn't been checked against measurements. Where 17 saddles from the same search were set against experiments, mostly for small molecules on silicon and metals, r²SCAN+rVV10's energy from the gas was off by 0.38 eV on average (70% of their mean size), and too low in 16. RPBE has no dispersion term, so can put a state that dispersion binds, as it does a large adsorbed molecule, far too high. The methods' agreement is therefore also counted without it."], "members": [{"member": "HF", "note": "Only a later part of the step has a saddle. Its path also pulls a cation from its site."}, {"member": "H₂O", "note": "Its own record lists a doubt. Its path also pulls a cation from its site.", "r²SCAN+rVV10": 1.72, "HSE06-D3(BJ)": 1.83, "rev-vdW-DF2": 1.7, "RPBE": 1.93, "ωB97M-V": 1.68}, {"member": "NH₃", "note": "Its own record lists a doubt. Its path also pulls a cation from its site.", "r²SCAN+rVV10": 1.62, "HSE06-D3(BJ)": 1.75, "rev-vdW-DF2": 1.61, "RPBE": 1.88, "ωB97M-V": 1.62}, {"member": "none", "note": "Its own record lists a doubt.", "r²SCAN+rVV10": 2.04, "HSE06-D3(BJ)": 1.95, "rev-vdW-DF2": 1.83, "RPBE": 1.5, "ωB97M-V": 2.1}], "agreement": {"margin": 0.03, "all methods but RPBE": {"on_each_member's_sign": {"agree": 3, "disagree": 0}, "on_each_pair's_order": {"agree": 3, "disagree": 0}}, "all methods": {"on_each_member's_sign": {"agree": 3, "disagree": 0}, "on_each_pair's_order": {"agree": 1, "disagree": 2}}, "HSE06-D3(BJ) against r²SCAN+rVV10": {"on_each_member's_sign": {"agree": 3, "disagree": 0}, "on_each_pair's_order": {"agree": 3, "disagree": 0}, "mean_difference": 0.05, "mean_absolute_difference_as_percent_of_the_mean_size": 6.1, "mean_absolute_difference_in_changes_between_members_as_percent_of_their_mean_size": 52.4}, "rev-vdW-DF2 against r²SCAN+rVV10": {"on_each_member's_sign": {"agree": 3, "disagree": 0}, "on_each_pair's_order": {"agree": 3, "disagree": 0}, "mean_difference": -0.08, "mean_absolute_difference_as_percent_of_the_mean_size": 4.5, "mean_absolute_difference_in_changes_between_members_as_percent_of_their_mean_size": 47.6}, "ωB97M-V against r²SCAN+rVV10": {"on_each_member's_sign": {"agree": 3, "disagree": 0}, "on_each_pair's_order": {"agree": 3, "disagree": 0}, "mean_difference": 0.00667, "mean_absolute_difference_as_percent_of_the_mean_size": 1.9, "mean_absolute_difference_in_changes_between_members_as_percent_of_their_mean_size": 23.8}, "RPBE against r²SCAN+rVV10": {"on_each_member's_sign": {"agree": 3, "disagree": 0}, "on_each_pair's_order": {"agree": 1, "disagree": 2}, "mean_difference": -0.0233, "mean_absolute_difference_as_percent_of_the_mean_size": 18.8, "mean_absolute_difference_in_changes_between_members_as_percent_of_their_mean_size": 190.5}}}, {"quantity": "the largest rise on the whole way from the reactants to the products, any desorption included, in eV", "methods_and_checks": ["Plane-wave PAW DFT on slabs in the DFT code, with no zero-point terms. A learned potential proposed the structures, r²SCAN+rVV10 converged them, and any other method is a single point on those. This sort of step hasn't been checked against measurements. Where 17 saddles from the same search were set against experiments, mostly for small molecules on silicon and metals, r²SCAN+rVV10's energy from the gas was off by 0.38 eV on average (70% of their mean size), and too low in 16. RPBE has no dispersion term, so can put a state that dispersion binds, as it does a large adsorbed molecule, far too high. The methods' agreement is therefore also counted without it."], "members": [{"member": "HF", "note": "Only a later part of the step has a saddle. Its path also pulls a cation from its site."}, {"member": "H₂O", "note": "Its own record lists a doubt. Its path also pulls a cation from its site. It includes the relay's own desorption. In r²SCAN+rVV10 its surface after the step lies 2.65 eV above the lowest product found, so a better way to the gas may need up to that much less.", "r²SCAN+rVV10": 3.41, "HSE06-D3(BJ)": 3.35, "rev-vdW-DF2": 3.02, "RPBE": 1.93, "ωB97M-V": 3.28}, {"member": "NH₃", "note": "Its own record lists a doubt. Its path also pulls a cation from its site. It includes the relay's own desorption. In r²SCAN+rVV10 its surface after the step lies 2.42 eV above the lowest product found, so a better way to the gas may need up to that much less.", "r²SCAN+rVV10": 3.03, "HSE06-D3(BJ)": 2.98, "rev-vdW-DF2": 2.64, "RPBE": 1.88, "ωB97M-V": 2.89}, {"member": "none", "note": "Its own record lists a doubt.", "r²SCAN+rVV10": 2.04, "HSE06-D3(BJ)": 1.95, "rev-vdW-DF2": 1.83, "RPBE": 1.5, "ωB97M-V": 2.1}], "agreement": {"margin": 0.03, "all methods but RPBE": {"on_each_member's_sign": {"agree": 3, "disagree": 0}, "on_each_pair's_order": {"agree": 3, "disagree": 0}}, "all methods": {"on_each_member's_sign": {"agree": 3, "disagree": 0}, "on_each_pair's_order": {"agree": 3, "disagree": 0}}, "HSE06-D3(BJ) against r²SCAN+rVV10": {"on_each_member's_sign": {"agree": 3, "disagree": 0}, "on_each_pair's_order": {"agree": 3, "disagree": 0}, "mean_difference": -0.0667, "mean_absolute_difference_as_percent_of_the_mean_size": 2.4, "mean_absolute_difference_in_changes_between_members_as_percent_of_their_mean_size": 2.9}, "rev-vdW-DF2 against r²SCAN+rVV10": {"on_each_member's_sign": {"agree": 3, "disagree": 0}, "on_each_pair's_order": {"agree": 3, "disagree": 0}, "mean_difference": -0.33, "mean_absolute_difference_as_percent_of_the_mean_size": 11.7, "mean_absolute_difference_in_changes_between_members_as_percent_of_their_mean_size": 13.1}, "ωB97M-V against r²SCAN+rVV10": {"on_each_member's_sign": {"agree": 3, "disagree": 0}, "on_each_pair's_order": {"agree": 3, "disagree": 0}, "mean_difference": -0.07, "mean_absolute_difference_as_percent_of_the_mean_size": 3.9, "mean_absolute_difference_in_changes_between_members_as_percent_of_their_mean_size": 14.6}, "RPBE against r²SCAN+rVV10": {"on_each_member's_sign": {"agree": 3, "disagree": 0}, "on_each_pair's_order": {"agree": 3, "disagree": 0}, "mean_difference": -1.06, "mean_absolute_difference_as_percent_of_the_mean_size": 37.4, "mean_absolute_difference_in_changes_between_members_as_percent_of_their_mean_size": 68.6}}}, {"quantity": "the saddle's energy from the gas, in eV", "methods_and_checks": ["Plane-wave PAW DFT on slabs in the DFT code, with no zero-point terms. A learned potential proposed the structures, r²SCAN+rVV10 converged them, and any other method is a single point on those. This sort of step hasn't been checked against measurements. Where 17 saddles from the same search were set against experiments, mostly for small molecules on silicon and metals, r²SCAN+rVV10's energy from the gas was off by 0.38 eV on average (70% of their mean size), and too low in 16. RPBE has no dispersion term, so can put a state that dispersion binds, as it does a large adsorbed molecule, far too high. The methods' agreement is therefore also counted without it."], "members": [{"member": "HF", "note": "Only a later part of the step has a saddle. Its path also pulls a cation from its site."}, {"member": "H₂O", "note": "Its own record lists a doubt. Its path also pulls a cation from its site.", "r²SCAN+rVV10": 0.22, "HSE06-D3(BJ)": 0.44, "rev-vdW-DF2": 0.29, "RPBE": 1.14, "ωB97M-V": 0.35}, {"member": "NH₃", "note": "Its own record lists a doubt. Its path also pulls a cation from its site.", "r²SCAN+rVV10": 0.28, "HSE06-D3(BJ)": 0.49, "rev-vdW-DF2": 0.35, "RPBE": 1.24, "ωB97M-V": 0.46}, {"member": "none", "note": "Its own record lists a doubt.", "r²SCAN+rVV10": 1.08, "HSE06-D3(BJ)": 1.06, "rev-vdW-DF2": 0.94, "RPBE": 0.94, "ωB97M-V": 1.26}], "agreement": {"margin": 0.03, "all methods but RPBE": {"on_each_member's_sign": {"agree": 3, "disagree": 0}, "on_each_pair's_order": {"agree": 3, "disagree": 0}}, "all methods": {"on_each_member's_sign": {"agree": 3, "disagree": 0}, "on_each_pair's_order": {"agree": 1, "disagree": 2}}, "HSE06-D3(BJ) against r²SCAN+rVV10": {"on_each_member's_sign": {"agree": 3, "disagree": 0}, "on_each_pair's_order": {"agree": 3, "disagree": 0}, "mean_difference": 0.137, "mean_absolute_difference_as_percent_of_the_mean_size": 28.5, "mean_absolute_difference_in_changes_between_members_as_percent_of_their_mean_size": 27.9}, "rev-vdW-DF2 against r²SCAN+rVV10": {"on_each_member's_sign": {"agree": 3, "disagree": 0}, "on_each_pair's_order": {"agree": 3, "disagree": 0}, "mean_difference": 0.0, "mean_absolute_difference_as_percent_of_the_mean_size": 17.7, "mean_absolute_difference_in_changes_between_members_as_percent_of_their_mean_size": 24.4}, "ωB97M-V against r²SCAN+rVV10": {"on_each_member's_sign": {"agree": 3, "disagree": 0}, "on_each_pair's_order": {"agree": 3, "disagree": 0}, "mean_difference": 0.163, "mean_absolute_difference_as_percent_of_the_mean_size": 31.0, "mean_absolute_difference_in_changes_between_members_as_percent_of_their_mean_size": 5.8}, "RPBE against r²SCAN+rVV10": {"on_each_member's_sign": {"agree": 3, "disagree": 0}, "on_each_pair's_order": {"agree": 1, "disagree": 2}, "mean_difference": 0.58, "mean_absolute_difference_as_percent_of_the_mean_size": 127.8, "mean_absolute_difference_in_changes_between_members_as_percent_of_their_mean_size": 127.9}}}, {"quantity": "the reaction energy, in eV", "methods_and_checks": ["Plane-wave PAW DFT on slabs in the DFT code, with no zero-point terms. A learned potential proposed the structures, r²SCAN+rVV10 converged them, and any other method is a single point on those. This sort of step hasn't been checked against measurements. Where 17 saddles from the same search were set against experiments, mostly for small molecules on silicon and metals, r²SCAN+rVV10's energy from the gas was off by 0.38 eV on average (70% of their mean size), and too low in 16. RPBE has no dispersion term, so can put a state that dispersion binds, as it does a large adsorbed molecule, far too high. The methods' agreement is therefore also counted without it. A relay comes back unchanged, so it can't change this energy. Any differences here only show which forms of the surface and the product each case's search found."], "members": [{"member": "HF", "note": "Its own record lists a doubt. Its path also pulls a cation from its site. It's to the lowest product found, which is at another bond or site than the path. The path's own is +1.73 eV in r²SCAN+rVV10.", "r²SCAN+rVV10": -0.74, "HSE06-D3(BJ)": -0.66, "rev-vdW-DF2": -0.7, "RPBE": -0.83, "ωB97M-V": -0.69}, {"member": "H₂O", "note": "Its own record lists a doubt. Its path also pulls a cation from its site. It's to the lowest product found. The path's own is +1.91 eV in r²SCAN+rVV10.", "r²SCAN+rVV10": -0.74, "HSE06-D3(BJ)": -0.66, "rev-vdW-DF2": -0.7, "RPBE": -0.83, "ωB97M-V": -0.69}, {"member": "NH₃", "note": "Its own record lists a doubt. Its path also pulls a cation from its site. It's to the lowest product found, which is at another bond or site than the path. The path's own is +1.69 eV in r²SCAN+rVV10.", "r²SCAN+rVV10": -0.74, "HSE06-D3(BJ)": -0.66, "rev-vdW-DF2": -0.7, "RPBE": -0.83, "ωB97M-V": -0.69}, {"member": "none", "note": "Its own record lists a doubt. It's to the lowest product found, which is at another bond or site than the path. The path's own is -0.68 eV in r²SCAN+rVV10.", "r²SCAN+rVV10": -0.74, "HSE06-D3(BJ)": -0.66, "rev-vdW-DF2": -0.7, "RPBE": -0.83, "ωB97M-V": -0.69}], "agreement": {"margin": 0.03, "all methods but RPBE": {"on_each_member's_sign": {"agree": 4, "disagree": 0}, "on_each_pair's_order": {"agree": 0, "disagree": 0, "too_close_to_tell": 6}}, "all methods": {"on_each_member's_sign": {"agree": 4, "disagree": 0}, "on_each_pair's_order": {"agree": 0, "disagree": 0, "too_close_to_tell": 6}}, "HSE06-D3(BJ) against r²SCAN+rVV10": {"on_each_member's_sign": {"agree": 4, "disagree": 0}, "on_each_pair's_order": {"agree": 0, "disagree": 0, "too_close_to_tell": 6}, "mean_difference": 0.08, "mean_absolute_difference_as_percent_of_the_mean_size": 10.8, "mean_absolute_difference_in_changes_between_members_as_percent_of_their_mean_size": null}, "rev-vdW-DF2 against r²SCAN+rVV10": {"on_each_member's_sign": {"agree": 4, "disagree": 0}, "on_each_pair's_order": {"agree": 0, "disagree": 0, "too_close_to_tell": 6}, "mean_difference": 0.04, "mean_absolute_difference_as_percent_of_the_mean_size": 5.4, "mean_absolute_difference_in_changes_between_members_as_percent_of_their_mean_size": null}, "ωB97M-V against r²SCAN+rVV10": {"on_each_member's_sign": {"agree": 4, "disagree": 0}, "on_each_pair's_order": {"agree": 0, "disagree": 0, "too_close_to_tell": 6}, "mean_difference": 0.05, "mean_absolute_difference_as_percent_of_the_mean_size": 6.8, "mean_absolute_difference_in_changes_between_members_as_percent_of_their_mean_size": null}, "RPBE against r²SCAN+rVV10": {"on_each_member's_sign": {"agree": 4, "disagree": 0}, "on_each_pair's_order": {"agree": 0, "disagree": 0, "too_close_to_tell": 6}, "mean_difference": -0.09, "mean_absolute_difference_as_percent_of_the_mean_size": 12.2, "mean_absolute_difference_in_changes_between_members_as_percent_of_their_mean_size": null}}}, {"quantity": "the adsorption energy, in eV", "methods_and_checks": ["Plane-wave PAW DFT on slabs in the DFT code, with no zero-point terms. A learned potential proposed the structures, r²SCAN+rVV10 converged them, and any other method is a single point on those. This sort of step hasn't been checked against measurements. Where 17 saddles from the same search were set against experiments, mostly for small molecules on silicon and metals, r²SCAN+rVV10's energy from the gas was off by 0.38 eV on average (70% of their mean size), and too low in 16. RPBE has no dispersion term, so can put a state that dispersion binds, as it does a large adsorbed molecule, far too high. The methods' agreement is therefore also counted without it."], "members": [{"member": "H₂O", "note": "Its own record lists a doubt. Its path also pulls a cation from its site.", "r²SCAN+rVV10": -1.5, "HSE06-D3(BJ)": -1.39, "rev-vdW-DF2": -1.4, "RPBE": -0.8, "ωB97M-V": -1.33}, {"member": "NH₃", "note": "Its own record lists a doubt. Its path also pulls a cation from its site.", "HSE06-D3(BJ)": -1.26, "rev-vdW-DF2": -1.26, "RPBE": -0.65, "ωB97M-V": -1.16}, {"member": "none", "note": "Its own record lists a doubt.", "r²SCAN+rVV10": -0.95, "HSE06-D3(BJ)": -0.89, "rev-vdW-DF2": -0.9, "RPBE": -0.57, "ωB97M-V": -0.84}]}]}